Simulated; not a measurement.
{"fragment": "MoO2(C2H4)Br", "formula": "MoC2H4O2Br", "face": "Mo(110)", "about": "Part of a network of reactions for the thermal atomic layer deposition of Mo on itself. The slab was cut from the crystal at rev-vdW-DF2's lattice (a = 3.149 Å), and is 6.7 Å thick, with its lowest 50% of atoms held. In rev-vdW-DF2's tests of this slab with Cl, CO and an adatom, a finer k-mesh than the energies' moved an energy of adsorption by up to 0.03 eV (1.5%), a wider cell (where the site was the same) by 0.02 eV (0.8%), and more held layers by 0.02 eV (0.9%), where the percentages are of those energies' mean size. ", "method": "Plane-wave PAW DFT. rev-vdW-DF2 made the structures and vibrations, from starts that learned potentials proposed, and r²SCAN+rVV10, optB88-vdW and RPBE are single points on those structures. optB88-vdW is close kin to rev-vdW-DF2, so their agreement shows little, and RPBE has no dispersion, so it binds large fragments too weakly. A star marks what is adsorbed. Each fragment is alone in its cell on a clean face, where a film that grows is crowded and rough. Energies are electronic, with no zero-point energy unless they say so. The slab is Mo64, with its lowest 32 atoms held, in a cell of 1.12 nm² by 22.5 Å, with a dipole correction. Its k-mesh is 2×2 shifted for structures and 3×3 for energies, which are extrapolated from a Gaussian smearing of 0.2 eV. Each energy had a search for lower electronic states. rev-vdW-DF2's also tested for a magnet, and the other methods have spin only where it found one. Free molecules and solids were relaxed in rev-vdW-DF2 too, in cells and meshes of their own, and each method has one cutoff for them and the slab. Atoms count as bonded within 1.22 times the sum of their covalent radii plus 0.1 Å, and hollows of different stacking aren't told apart. Wavenumbers are with the slab held still, so by the reduced mass the stretch of a bond to one of its atoms is too low, by up to about half where that atom is much the lighter.", "search": "The learned potential PET-MAD relaxed 112 starts, which were made by docking it at random sites. It then tried 96 changes to the lowest. Another learned potential relaxed 144 more starts. DFT relaxed 5 of the proposed structures.", "known_errors": ["Against 9 binding energies of H, O and small molecules on Ru, Rh and Ir, derived from measurements, the mean absolute error was 0.33 eV (29% of the mean size) in rev-vdW-DF2, 0.49 (43%) in r²SCAN+rVV10, 0.33 (29%) in optB88-vdW and 0.29 (25%) in RPBE. In rev-vdW-DF2, all of them were too strong. RPBE's error is mostly that of NH₃ and two alkanes, which it binds too weakly or not at all. In rev-vdW-DF2, 7 differences between them of over 0.2 eV (0.61 on average) were 25% off, and 100% had the right sign. So rev-vdW-DF2 missed our pass mark (0.2 eV and 25%, with differences under 50% off and 85% right in sign). Trends between faces are barely tested. No measured case had a halogen, a precursor or a large ligand, or was on Mo or a compound.", "In all 26 whole reactions that were checked against tabulated enthalpies (of metal halides, carbonyls and RuO₄), all four methods put the way from the gaseous precursor to the film too far uphill, by a mean 1.6 to 1.9 eV a molecule (47% to 57% of the mean size). Their spread doesn't show this error, and how it's shared among the steps is unknown.", "A random 75 early fragments were searched again, about three times as hard and from another seed. In rev-vdW-DF2 that found a state over 0.1 eV lower (3% of a mean formation energy) in 6 of them, by at most 0.8 eV. The larger ones among them had had about 50 to 65 starts on PET-MAD, where later ones have 112."], "first_starts_that_became_something_else_on_PET-MAD": {"MoO2(C2H4)* + Br*": 52, "MoO(C2H4)Br* + O*": 9, "MoO(C2H4)* + Br* + O*": 5, "MoO2(CH2CH)* + Br* + H*": 1}, "formation_energy_eV": {"reaction": "Mo(solid) + HBr(g) + 2 CH4(g) + 2 H2O(g) → MoO2(C2H4)Br* + 4.5 H2(g)", "rev-vdW-DF2": -3.19, "r²SCAN+rVV10": -3.45, "optB88-vdW": -3.32, "RPBE": -0.81, "range": "2.64 eV, 98% of their mean size (0.26 eV without RPBE)", "signs": "agree"}, "in_rev-vdW-DF2": {"bonded": "Mo to 4 Mo; Br to 3 Mo; C to 3 Mo; H to 1 Mo (×2); C to 1 Mo; O to 3 Mo (×2)", "bonds_to_the_slab_Å": {"Mo1–Mo(s)": [2.5, 2.57, 2.68, 2.91], "Br2–Mo(s)": [2.83, 2.85, 3.03], "C3–Mo(s)": [2.34, 2.34, 2.38], "H4–Mo(s)": [2.17], "H5–Mo(s)": [2.04], "C6–Mo(s)": [2.21], "O9–Mo(s)": [2.09, 2.09, 2.18], "O10–Mo(s)": [2.12, 2.14, 2.19]}, "own_bonds_Å": {"Mo1–Br2": 2.66, "C3–H5": 1.15, "Mo1–C6": 2.38, "C3–C6": 1.48, "Mo1–H8": 2.11, "Mo1–O9": 2.15, "Mo1–O10": 2.13}, "bader_charge_e": -2.67, "bader_charges_e": {"Mo1": 0.82, "Br2": -0.52, "C3": -0.43, "C6": -0.33, "O9": -1.1, "O10": -1.11}, "work_function_eV": {"clean": 4.84, "with_it": 4.14}, "d_band_centre_of_the_bonded_atoms_when_clean_eV": -0.21, "largest_move_of_a_slab_atom_Å": 0.34, "wavenumbers_cm-1": "45 84 108 150 184 220 231 286 317 328 335 339 361 417 440 453 465 596 667 932 979 1072 1119 1158 1296 1320 2385 2587 2597 2995", "poses_and_their_eV_above_it_on_the_structures_mesh": [["Mo to 4 Mo; Br to 3 Mo; C to 3 Mo; H to 1 Mo (×2); C to 1 Mo; O to 3 Mo (×2)", 0.0], ["Mo to 4 Mo; Br to 3 Mo; C to 3 Mo; H to 1 Mo (×2); C to 1 Mo; O to 2 Mo; O to 3 Mo", 0.0], ["Mo to 4 Mo; Br to 3 Mo; C to 2 Mo; H to 1 Mo; C to 1 Mo; O to 3 Mo (×2)", 0.11], ["Mo to 4 Mo; Br to 2 Mo; C to 3 Mo; H to 1 Mo; C to 1 Mo; O to 2 Mo; O to 3 Mo", 0.21], ["Mo to 4 Mo; Br to 1 Mo; C to 3 Mo; H to 1 Mo (×2); C to 1 Mo; O to 3 Mo (×2)", 0.52]], "structure_Å": "Mo1 0.00 0.00 1.90; Br2 0.57 -2.54 2.44; C3 -3.51 0.11 1.78; H4 -4.40 0.71 2.14; H5 -3.77 -0.99 2.03; C6 -2.25 0.53 2.44; H7 -2.31 1.42 3.08; H8 -1.78 -0.34 3.00; O9 -0.26 2.07 1.41; O10 2.06 0.25 1.43; Mo(s) -0.96 -1.50 0.04; Mo(s) -1.89 1.09 0.34; Mo(s) 1.81 -1.44 0.14; Mo(s) 0.92 1.20 -0.08; Mo(s) -0.02 -3.99 0.05; Mo(s) -3.64 -1.46 0.05; Mo(s) -4.68 1.14 0.03; Mo(s) -0.10 3.68 0.08; Mo(s) 3.59 1.07 0.09"}, "run_times": ["a search for a fragment's poses with the learned potential PET-MAD (74 atoms): 676 s on 16 vCPUs (AMD EPYC).", "relaxations with a learned potential, and not DFT (74 atoms): 19 s on one shared H100.", "rev-vdW-DF2 relaxation of a slab, 6 runs (64 to 74 atoms): 29 to 473 s each on 16 vCPUs (AMD EPYC, Intel Xeon).", "rev-vdW-DF2 single point on a slab, with a search for lower electronic states, 4 runs (64 to 74 atoms): 19 to 414 s each on 16 vCPUs (AMD EPYC, Intel Xeon).", "r²SCAN+rVV10 single point on a slab, with a search for lower electronic states, 2 runs (64 to 74 atoms): 123 to 429 s each on 16 vCPUs (AMD EPYC, Intel Xeon).", "optB88-vdW single point on a slab, with a search for lower electronic states, 2 runs (64 to 74 atoms): 37 to 63 s each on 16 vCPUs (AMD EPYC).", "RPBE single point on a slab, with a search for lower electronic states, 2 runs (64 to 74 atoms): 32 to 61 s each on 16 vCPUs (AMD EPYC, Intel Xeon).", "rev-vdW-DF2 force constants of an adsorbate by finite differences in the DFT code, 2 runs (74 atoms): 365 to 585 s each on 16 vCPUs (AMD EPYC)."]}